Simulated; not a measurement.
{"formula": "V4Si2N", "space_group": "Pbam", "property": "magnetic moments under pressure", "method": {"name": "r²SCAN, from cells of slightly less and more volume with the shape and atoms relaxed, at 0 K", "program": "dft", "known_error": "In our tests of r²SCAN on three strongly magnetic metals, the net moment's fall with pressure was within 12% of the measured one in two of them, but three times too small in YFe₂, and in 29 crystals whose d ln m/d ln V was 1 or more, another meta-GGA found no magnetic order in half, and typically differed by a factor of two in the rest."}, "caution": "The crystal's structure or ground state is in some doubt; see the notes after the results.", "values": {"log_moment_slope_with_log_volume": null, "hydrostatic_bulk_modulus_GPa": 209}, "structure": {"cell": {"a": 6.455, "b": 8.923, "c": 2.914}, "sites": [["V", "4g", 0.1808, 0.0775, 0], ["V", "4h", 0.1417, 0.8027, 0.5], ["Si", "4g", 0.0614, 0.3665, 0], ["N", "2b", 0, 0, 0.5]], "relaxed_in": "r²SCAN", "starting_structure": "a calculated one from the Alexandria database"}, "ground_state": {"method": "r²SCAN", "program": "dft", "energy_above_hull_meV_per_atom": 74, "magnetic_order": "ferromagnetic", "kind_of_order_is_decided_in_this_method": false}, "notes_on_the_results": {"notes": ["With 0.5% less and more volume (steps of 0.005 in ln V), and the shape and atoms relaxed, in the same magnetic order, the pressure changes by +1.064 and −1.028 GPa, which is a bulk modulus of 209 GPa. Each 1% of volume changes a by 0.23%, b by 0.33% and c by 0.44%.", "The usual steps of 2%, with a looser tolerance on the forces, were set aside, since a cell's spin density had fallen by over half, or doubled. That may be the crystal's own response, in which case these results hold only for small changes of volume, or it may be numerical, as where a run ends in a higher electronic state.", "The three cells that give the values were all relaxed in the DFT code. The run times, inputs and messages also cover those of the larger steps.", "The remaining notes are on the crystal's structure and ground state.", "The magnetic order is undecided, since the lowest states are too close to rank with confidence. DFT often gives a metal weak moments that the real one lacks, so this one's may not be real."]}, "run_times": {"this_property": ["r²SCAN relaxation in a fixed cell, 10 runs (14 atoms, 520 k-points, spin-polarised): from 36 s (2 steps) to 1.7 min (5 steps) on 16 vCPUs (Intel Xeon), summing to 12 min.", "r²SCAN relaxation in a fixed cell, 5 runs (14 atoms, 520 k-points, spin-polarised): from 1.8 min (2 steps) to 2.2 min (3 steps) on 4 vCPUs (Intel Xeon), summing to 10 min.", "Together these used 3.8 vCPU-hours."]}}